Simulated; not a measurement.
{"material": "YRuSi", "space_group": "Pnma (62)", "method": "Plane-wave PAW DFT in our DFT code, on a perfect, fully ordered crystal, which may really be disordered, or stable only at another pressure or temperature. The main method, r²SCAN, relaxed it at 0 K within its space group, and searched its primitive cell for a lower electronic or magnetic state. Its Fermi surface is in r²SCAN, PBEsol, LAK (the meta-GGA of Lebeda, Aschebrock and Kümmel), HSE06 and r²SCAN with spin–orbit coupling, all from that structure and any moments, with no further search. Spin–orbit coupling is left out unless it's named. The interpolated bands were cut into sheets at a row of energies, for a thermal mean at 295 K, and Chambers's formula was summed over the electrons' semiclassical orbits on them, without magnetic breakdown. Except in any section on phonons, the scattering isn't calculated. Every state is assumed to have either the same mean free path λ or the same relaxation time, whose size then cancels from the weak-field Hall coefficient.", "definitions": "The Hall tensor R is that of E = (R B) × J, and is negative for electrons. Its mean is a third of its trace. The Hall density is 1/|eR|, from that mean, and counts the carriers only for a single round pocket. ρλ is the resistivity times an equal path, and its mean is that of the mean conductivity. The Hall mobility is the size of the mean R over the mean resistivity, so in an anisotropic metal it mixes directions. It's left out where the anisotropy is extreme, or puts it above the mobility for every choice of axes. The ballistic conductance is per area of the named plane. x lies along a, y in the plane of a and b, and z at right angles to both.", "tests": "Our tests, as shares of a Hall tensor's largest component (or of 0.5e-10 m³/C, if that is more), for assumed scattering: in the main method, finer meshes and sheets moved about 4,000 metals' tensors at 0 K by a median 0.3%, about one in 100 by over 10%, and the worst by 56%. Our own sum over the triangles stands in for the orbits where the usual sheets failed, where ρλ differs over tenfold between directions, or where the tensors at 0 and 295 K lie very far apart. In PBEsol, VASP with BoltzTraP2 repeated 131 cells of up to 8 atoms within a median 2.5% for equal paths and 5% for equal times, though a tenth were over about 20% off, and the worst 73%. The finer settings moved the mean transverse magnetoresistance at 100 T nm by a median 0.3% of itself and up to 20%, where it's over 0.001%. HSE06's k-mesh is twice as coarse as the others', and neither it nor the phonons' meshes were tested.", "lab_check": "Our Hall coefficients missed their lab check, which was fixed beforehand for equal paths. In 15 nonmagnetic compounds at room temperature, two of them silicides and none an aluminide, the main method's differed from the measured ones by a median 59%, with one sign wrong, and 5 of 14 elements' signs were wrong too. For equal times the compounds' differed by 57%, with no sign wrong. With the phonons' own scattering they differed by 39%, with no sign wrong, in the 14 that gave a value. Most of the measurements are of films or were read off figures, and three doubtful ones were left out. Other studies of three of our worst misses, which we looked for only afterwards, differ from those used by up to tenfold and lie nearer to ours, so these figures may overstate our errors up to twofold.", "series": ["Crystals in Pnma with 4 Ru, 4 Si and 4 X in the primitive cell: Hall coefficients", "Crystals in Pnma with 4 Si, 4 Y and 4 X in the primitive cell: Hall coefficients"], "doubts": ["Some of these results are doubtful; see the notes after them."], "with_the_phonons'_scattering": "Its phonons weren't calculated, so its stability is unchecked too.", "Hall_coefficient_at_295_K_for_assumed_scattering_1e-10_m3_C": {"r²SCAN": {"equal_mean_free_paths": {"field along a": 4.01, "field along b": 9.26, "field along c": 5.89, "mean": 6.39}, "equal_relaxation_times": {"field along a": 1.05, "field along b": 8.3, "field along c": 3.9, "mean": 4.42}}, "PBEsol": {"equal_mean_free_paths": {"field along a": 3.79, "field along b": 7.99, "field along c": 5.52, "mean": 5.77}, "equal_relaxation_times": {"field along a": 1.07, "field along b": 6.7, "field along c": 3.6, "mean": 3.79}}, "LAK": {"equal_mean_free_paths": {"field along a": 3.98, "field along b": 9.8, "field along c": 6.16, "mean": 6.65}, "equal_relaxation_times": {"field along a": 0.717, "field along b": 8.88, "field along c": 3.59, "mean": 4.39}}, "HSE06": {"equal_mean_free_paths": {"field along a": 4.56, "field along b": 14.2, "field along c": 5.89, "mean": 8.22}, "equal_relaxation_times": {"field along a": 0.142, "field along b": 14.4, "field along c": 3.31, "mean": 5.95}}, "r²SCAN with spin–orbit coupling": {"equal_mean_free_paths": {"field along a": 4.05, "field along b": 9.56, "field along c": 5.89, "mean": 6.5}, "equal_relaxation_times": {"field along a": 1.01, "field along b": 9.11, "field along c": 4.04, "mean": 4.72}}}, "its_mean_for_equal_paths": {"sign": "All 5 methods with a value have it positive, though they share that assumption.", "range_across_methods_1e-10_m3_C": 2.45, "as_percent_of_their_mean_size": 37.0}, "from_that_mean": {"r²SCAN": {"sign": "as of holes", "Hall_density_1e22_per_cm3": 0.977, "Hall_density_per_atom": 0.174, "Hall_mobility_for_each_nm_of_path_cm2_V_s": 3.81}, "PBEsol": {"sign": "as of holes", "Hall_density_1e22_per_cm3": 1.08, "Hall_density_per_atom": 0.193, "Hall_mobility_for_each_nm_of_path_cm2_V_s": 3.43}, "LAK": {"sign": "as of holes", "Hall_density_1e22_per_cm3": 0.939, "Hall_density_per_atom": 0.168, "Hall_mobility_for_each_nm_of_path_cm2_V_s": 3.87}, "HSE06": {"sign": "as of holes", "Hall_density_1e22_per_cm3": 0.759, "Hall_density_per_atom": 0.136, "Hall_mobility_for_each_nm_of_path_cm2_V_s": 4.44}, "r²SCAN with spin–orbit coupling": {"sign": "as of holes", "Hall_density_1e22_per_cm3": 0.96, "Hall_density_per_atom": 0.171, "Hall_mobility_for_each_nm_of_path_cm2_V_s": 3.79}}, "by_band_in_r²SCAN_for_equal_paths": {"about": "The bands near the Fermi level, upwards in energy, but for those with next to no part. Two that a screw axis sticks together on a face of the zone count as one.", "bands": [{"percent_of_the_conductivity": 0.0, "part_of_the_mean_Hall_coefficient_1e-10_m3_C": 0.013}, {"percent_of_the_conductivity": 62.9, "part_of_the_mean_Hall_coefficient_1e-10_m3_C": 7.63}, {"percent_of_the_conductivity": 37.1, "part_of_the_mean_Hall_coefficient_1e-10_m3_C": -1.26}]}, "magnetoresistance": {"about": "The rise of the resistivity in a field, in % and to no finer than 0.001, for equal paths. It depends only on the field times the path. A mean is over fields and currents along x, y and z. These values have no lab check.", "transverse_mean": {"r²SCAN": {"100 T nm": 1.4, "1000 T nm": 43.0}, "PBEsol": {"100 T nm": 1.6, "1000 T nm": 45.0}, "LAK": {"100 T nm": 1.3, "1000 T nm": 41.0}, "HSE06": {"100 T nm": 1.3, "1000 T nm": 41.0}, "r²SCAN with spin–orbit coupling": {"100 T nm": 1.8, "1000 T nm": 50.0}}, "longitudinal_mean": {"r²SCAN": {"100 T nm": 0.67, "1000 T nm": 16.0}, "PBEsol": {"100 T nm": 0.77, "1000 T nm": 17.0}, "LAK": {"100 T nm": 0.6, "1000 T nm": 15.0}, "HSE06": {"100 T nm": 0.47, "1000 T nm": 11.0}, "r²SCAN with spin–orbit coupling": {"100 T nm": 0.56, "1000 T nm": 12.0}}, "in_r²SCAN_at_100_T_nm": {"field along x": {"current along x": 1.1, "current along y": 1.5, "current along z": 2.1}, "field along y": {"current along x": 1.2, "current along y": 0.33, "current along z": 1.3}, "field along z": {"current along x": 1.4, "current along y": 0.8, "current along z": 0.58}}}, "Fermi_surface": {"r²SCAN": {"rho_lambda_1e-16_ohm_m2": {"along a": 30.5, "along b": 11.6, "along c": 16.7, "mean": 16.8}, "mean_speed_1e5_m_s": 2.96, "ballistic_conductance_1e15_S_m2": {"(001)": 0.439, "(100)": 0.309, "(010)": 0.562, "(110)": 0.504, "(101)": 0.379, "(011)": 0.537, "(111)": 0.496}}, "PBEsol": {"rho_lambda_1e-16_ohm_m2": {"along a": 29.3, "along b": 11.9, "along c": 16.6, "mean": 16.8}, "mean_speed_1e5_m_s": 2.82, "ballistic_conductance_1e15_S_m2": {"(001)": 0.445, "(100)": 0.319, "(010)": 0.554, "(110)": 0.498, "(101)": 0.383, "(011)": 0.528, "(111)": 0.49}}, "LAK": {"rho_lambda_1e-16_ohm_m2": {"along a": 30.8, "along b": 12.0, "along c": 16.9, "mean": 17.2}, "mean_speed_1e5_m_s": 2.99, "ballistic_conductance_1e15_S_m2": {"(001)": 0.432, "(100)": 0.306, "(010)": 0.542, "(110)": 0.488, "(101)": 0.372, "(011)": 0.521, "(111)": 0.482}}, "HSE06": {"rho_lambda_1e-16_ohm_m2": {"along a": 32.3, "along b": 13.1, "along c": 18.2, "mean": 18.5}, "mean_speed_1e5_m_s": 3.38, "ballistic_conductance_1e15_S_m2": {"(001)": 0.396, "(100)": 0.285, "(010)": 0.489, "(110)": 0.449, "(101)": 0.344, "(011)": 0.483, "(111)": 0.449}}, "r²SCAN with spin–orbit coupling": {"rho_lambda_1e-16_ohm_m2": {"along a": 31.3, "along b": 11.8, "along c": 17.3, "mean": 17.2}, "mean_speed_1e5_m_s": 2.87, "ballistic_conductance_1e15_S_m2": {"(001)": 0.424, "(100)": 0.295, "(010)": 0.549, "(110)": 0.493, "(101)": 0.37, "(011)": 0.526, "(111)": 0.486}}}, "at_0_K": {"Hall_coefficient_1e-10_m3_C": {"r²SCAN": {"equal_mean_free_paths": {"field along a": 5.09, "field along b": 8.97, "field along c": 7.3, "mean": 7.12}, "equal_relaxation_times": {"field along a": 1.64, "field along b": 9.19, "field along c": 4.62, "mean": 5.15}}}, "largest_change_of_a_component_with_finer_meshes_and_sheets_in_r²SCAN": {"equal_mean_free_paths": {"1e-10_m3_C": 0.022, "percent_of_the_largest_component": 0.2}, "equal_relaxation_times": {"1e-10_m3_C": 0.018, "percent_of_the_largest_component": 0.2}}}, "copper_calculated_likewise": {"Hall_coefficient_at_295_K_1e-10_m3_C": {"with_the_phonons'_scattering": {"r²SCAN": -0.399, "PBEsol": -0.389, "RPBE": -0.477}, "equal_mean_free_paths": {"r²SCAN": -0.357, "PBEsol": -0.358, "LAK": -0.35, "HSE06": -0.375}, "equal_relaxation_times": {"r²SCAN": -0.452, "PBEsol": -0.453, "LAK": -0.444, "HSE06": -0.472}}, "transverse_magnetoresistance_at_100_T_nm_percent": {"r²SCAN": 0.027, "PBEsol": 0.027, "LAK": 0.027, "HSE06": 0.028}}, "structure_in_r²SCAN": {"conventional_cell": {"lengths_A": [6.9982, 4.3225, 7.0804], "angles_deg": [90.0, 90.0, 90.0]}, "primitive_vectors_A": [[6.9982, 0.0, 0.0], [0.0, 4.3225, 0.0], [0.0, 0.0, 7.0804]], "fractional_sites": [["Y", 0.014, 0.25, 0.187], ["Y", 0.486, 0.75, 0.687], ["Y", 0.986, 0.75, 0.813], ["Y", 0.514, 0.25, 0.313], ["Ru", 0.3478, 0.25, 0.9329], ["Ru", 0.1522, 0.75, 0.4329], ["Ru", 0.6522, 0.75, 0.0671], ["Ru", 0.8478, 0.25, 0.5671], ["Si", 0.1942, 0.25, 0.6055], ["Si", 0.3058, 0.75, 0.1055], ["Si", 0.8058, 0.75, 0.3945], ["Si", 0.6942, 0.25, 0.8945]]}, "notes_on_the_results": {"doubts": ["In HSE06 the program warned of a possible lower state, with a gap or unpaired spins, though true metals can get that warning too. None was searched for.", "In r²SCAN its ρλ differs 2.6-fold between directions, so a polycrystal's Hall coefficient can lie far from this mean."]}, "run_times": ["r²SCAN relaxation of the crystal, with a search for lower electronic states, in our DFT code (12 atoms): 136 s on 32 vCPUs (AMD EPYC).", "r²SCAN Fermi sheets at 295 K, with their orbits in a magnetic field, in our DFT code (12 atoms): 296 s on 16 vCPUs (AMD EPYC).", "r²SCAN Fermi sheets at 0 K, with their orbits in a magnetic field, in our DFT code, 2 runs (12 atoms): 24 to 91 s each on 16 vCPUs (AMD EPYC, Intel Xeon).", "PBEsol Fermi sheets at 295 K, with their orbits in a magnetic field, in our DFT code (12 atoms): 487 s on 16 vCPUs (Intel Xeon).", "LAK Fermi sheets at 295 K, with their orbits in a magnetic field, in our DFT code (12 atoms): 184 s on 16 vCPUs (AMD EPYC).", "HSE06 Fermi sheets at 295 K, with their orbits in a magnetic field, in our DFT code (12 atoms): 309 s on 16 vCPUs (Intel Xeon).", "r²SCAN with spin–orbit coupling Fermi sheets at 295 K, with their orbits in a magnetic field, in our DFT code (12 atoms): 318 s on 16 vCPUs (Intel Xeon)."]}